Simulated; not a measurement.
{"formula": "Li2Cu2NpSe4", "space_group": "C2/m", "property": "altermagnetism and spin splitting", "method": {"name": "r²SCAN", "program": "dft", "known_error": "Its classing of a given order agreed with a second analysis for all 137 antiferromagnets in our tests, so it is as sure as the calculated order and structure."}, "notes": ["These values belong to the calculated collinear order, which may well not be the real one, and another order would have others.", "The values leave out spin–orbit coupling.", "The remaining notes are on the crystal's structure and ground state.", "A partly filled 5f shell has several states in r²SCAN, and a calculation can end in one that is up to 0.1 eV per atom above the lowest, with another gap and another ranking of the magnetic orders.", "The moments on neptunium are the spins alone, without the orbital moment, which opposes the spin and is usually as large or larger. The real moments on neptunium, and their order, may be quite different, or they may vanish.", "r²SCAN puts the filled 5f levels of neptunium too high and the empty ones too low, so the real gap may be much wider than r²SCAN's.", "The ground state's two gaps alone don't show whether spin–orbit coupling has inverted the bands.", "With spin–orbit coupling a gap in r²SCAN is usually too narrow, unless the bands are inverted, so it needn't be nearer the real one than the gap without.", "r²SCAN can choose the wrong magnetic order, or give one to a crystal that really has none."], "caution": "The crystal's structure or ground state is in some doubt; see the notes after the results.", "structure": {"cell": {"a": 14.657, "b": 3.935, "c": 7.702, "beta": 121.86}, "sites": [["Li", "4i", 0.1388, 0, 0.561], ["Cu", "4i", 0.318, 0, 0.0187], ["Np", "2a", 0, 0, 0], ["Se", "4i", 0.2267, 0, 0.2135], ["Se", "4i", 0.491, 0, 0.7257]], "relaxed_in": "r²SCAN", "starting_structure": "a calculated one from the Alexandria database"}, "values": {"is_altermagnet": false, "largest_spin_moment_within_a_sphere_μB": 3.11}, "ground_state": {"method": "r²SCAN", "program": "dft", "energy_above_hull_meV_per_atom": 13, "magnetic_order": "antiferromagnetic", "kind_of_order_is_decided_in_this_method": false}, "notes_on_the_results": {"notes": ["In the calculated order, spins are parallel out to 3.93 Å, and opposed in all of the Np–Np pairs at 7.57 Å and in none at 7.59 Å. The real crystal's pattern can be another.", "It isn't an altermagnet, since a translation takes one spin's atoms to the other's, which makes the two spins' bands the same at every k-point. None of the orders that were searched is one.", "The remaining notes are on the crystal's structure and ground state.", "The magnetic order is undecided, since the states that were compared may fill their orbitals differently."]}}